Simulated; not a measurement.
{"formula": "Cs2TeF6", "space_group": "P6_3mc", "property": "spin–orbit splittings at the band edges", "method": {"name": "r²SCAN with spin–orbit coupling", "program": "dft", "known_error": "In our tests on 11 semiconductors with no atom heavier than tellurium, r²SCAN's split-off energies were typically 5% under the measured ones (in Carrier and Wei, arXiv:cond-mat/0403409), while its gaps are usually too narrow, and its spin splittings have had only one test against measurement (Sakano et al., arXiv:1205.3005)."}, "notes": ["The bands, and so the gap, were made self-consistent with spin–orbit coupling, with no atom moved.", "Coordinates of k are in the reciprocal axes of the conventional cell.", "The remaining notes are on the crystal's structure and ground state.", "The gap of a halide in r²SCAN is typically 25 to 35% too narrow, by our tests.", "With spin–orbit coupling a gap in r²SCAN is usually too narrow, so it needn't be nearer the real one than the gap without."], "structure": {"cell": {"a": 6.884, "c": 9.363}, "sites": [["Cs", "2a", 0, 0, 0], ["Cs", "2b", "1/3", "2/3", 0.2479], ["Te", "2b", "1/3", "2/3", 0.8108], ["F", "6c", 0.1607, 0.8393, 0.7478], ["F", "6c", 0.4573, 0.5427, 0.9507]], "relaxed_in": "r²SCAN", "starting_structure": "a guess, made by putting other elements into another crystal's structure, and relaxing or resizing it with learned potentials"}, "values": {"r²SCAN_gap_without_the_coupling_eV": 4.78, "r²SCAN_gap_with_the_coupling_eV": 4.66, "valence_top_at": "M", "conduction_bottom_at": "near k = (0.02, 0, 0)", "valence_spin_splitting_meV": 0, "valence_spin_splitting_coefficient_α_eV_Å": "under 0.05", "conduction_spin_splitting_meV": 4, "conduction_spin_splitting_coefficient_α_eV_Å": 0.1}, "ground_state": {"method": "r²SCAN", "program": "dft", "energy_above_hull_meV_per_atom": 0, "magnetic_order": "none"}, "notes_on_the_results": {"notes": ["Without the coupling, neither edge is a threefold level that lies clear of the other bands, so no split-off energy is given.", "Spins at the valence edge: the band's two branches lie within 1 meV of each other. Near M they have no splitting that is linear in k, or one with a coefficient under 0.05 eV Å. The fit gives about 0.005, which is too small to be resolved here.", "Spins at the conduction edge: the band's two branches lie 4.5 meV apart. The edge lies 0.022 Å⁻¹ from Γ, where time reversal makes them meet, and 1.1 meV lower than the band there. Near Γ they part by 2αk, with a linear coefficient α of 0.10 eV Å across [0 0 1] and next to nothing along it. The spins circle round the point at right angles to k, in Rashba's pattern. Their component along any one axis makes up at most 50% of their squared length, with each direction of k weighted by its splitting squared. Rashba's pattern makes up 100% of the spins' squared length, with the same weights."]}, "run_times": {"this_property": ["r²SCAN+SOC single point with band energies (18 atoms, 48 k-points, with a search for the band edges over many further k-points): 96 s on 16 vCPUs (Intel Xeon)."]}}